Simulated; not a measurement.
{"formula": "K2Ti2S5", "space_group": "C2/c", "property": "Bader charges", "method": {"name": "r²SCAN, with Bader's analysis of the density", "program": "our DFT code", "known_error": "In our tests on over 100 crystals, our DFT code's and VASP's mean charges of an element differed by 0.01 e in the median, and by about 0.3 e at most, in perchlorates, where our DFT code's match a calculation with all the electrons."}, "notes": ["Sites are numbered by element in the order of the structure's list, and are given only where an element's atoms differ by 0.05 e or more.", "A Bader charge is not an oxidation state: in a salt it's usually smaller, and in an alloy it also counts how the atoms share the space.", "Our own script averages the atoms' charges, and gives any maximum of the density on a bond between two like atoms of a non-metal or metalloid to those atoms.", "The remaining notes are on the crystal's structure and ground state.", "The gap in r²SCAN is typically 20 to 30% too narrow, by our tests."], "values": {"mean_charges_e": {"K": 0.83, "Ti": 1.84, "S": -1.07}, "charges_of_unlike_sites_e": {"S1": -1.14, "S2": -1.06, "S3": -1.04}, "mean_basin_volumes_Å3": {"K": 20.7, "Ti": 9.8, "S": 31.5}}, "structure": {"cell": {"a": 10.448, "b": 7.449, "c": 11.816, "beta": 108.03}, "sites": [["K", "8f", 0.2135, 0.161, 0.3122], ["Ti", "8f", 0.0959, 0.3478, 0.9414], ["S", "4e", 0, 0.787, 0.25], ["S", "8f", 0.0165, 0.3738, 0.1078], ["S", "8f", 0.1934, 0.0558, 0.0352]], "relaxed_in": "r²SCAN", "starting_structure": "a calculated one from the Open Quantum Materials Database"}, "ground_state": {"method": "r²SCAN", "program": "our DFT code", "energy_above_hull_meV_per_atom": 26, "magnetic_order": "none"}, "run_times": {"this_property": ["Our DFT code, r²SCAN single point with Bader charges (18 atoms, 96 k-points): 30 s on 16 vCPUs (AMD EPYC)."]}}